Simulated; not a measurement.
{"formula": "BaSn2", "space_group": "I4_1/amd", "property": "electric field gradients and quadrupole couplings", "method": {"name": "r²SCAN", "program": "dft", "known_error": "In our tests on 74 crystals, 83 quadrupole couplings of various elements lay typically 10% from the measured ones, and within 25% four times in five, though small ones can be far off."}, "notes": ["The gradients are for atoms at rest. Vzz is the tensor's principal value of largest size. A coupling is the size of eQVzz/h, for the isotope's tabulated quadrupole moment Q (Stone, IAEA, INDC(NDS)-0833, 2021).", "Spin–orbit coupling is left out, which can move the gradients at and beside Sn. In our tests it moved some heavy elements' by next to nothing, and Bi's in Bi₂Se₃ by over half."], "caution": "Some of these results are doubtful; see the notes after them.", "values": {"sites": {"Ba": {"Vzz_1e21_V_per_m2": -1.27, "asymmetry": 0.0, "Vzz_axis": "along c", "isotope": "137Ba", "quadrupole_coupling_size_MHz": 7.26, "highest_NQR_line_MHz": 3.63}, "Sn": {"Vzz_1e21_V_per_m2": -15.8, "asymmetry": 0.72}}}, "structure": {"origin_choice": 2, "cell": {"a": 5.15, "c": 16.502}, "sites": [["Ba", "4a", 0, 0.75, 0.125], ["Sn", "8e", 0, 0.25, 0.2903]], "relaxed_in": "r²SCAN", "starting_structure": "a guess, made by putting other elements into another crystal's structure, and relaxing or resizing it with learned potentials"}, "ground_state": {"method": "r²SCAN", "program": "dft", "energy_above_hull_meV_per_atom": 68, "magnetic_order": "none"}, "notes_on_the_results": {"notes": ["At Sn, a coarser mesh of k-points may change the gradient by up to a quarter, or by 0.04 × 10²¹ V/m² where it is small.", "The remaining notes are on the crystal's structure and ground state.", "The crystal lies 68 meV per atom above another structure of this formula, a measured one (COD 8102994) in space group P-3m1."]}, "run_times": {"this_property": ["r²SCAN single point with electric field gradients (6 atoms, 1,944 k-points): 16 s on 16 vCPUs (Intel Xeon).", "r²SCAN single point with electric field gradients (6 atoms, 972 k-points): 24 s on 4 vCPUs (Intel Xeon).", "Together these used 5.9 vCPU-minutes."]}}